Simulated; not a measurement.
{"material": "amorphous SiO₂/largely crystalline HfO₂ with an oxide layer of 75% Ba and 25% Ag", "family": "dipole layers between amorphous silica and largely crystalline hafnia", "design": {"dopant": "Ba", "codopant": "Ag", "share": 25}, "added_cations_1e14_per_cm2": {"Ag": 1.81, "Ba": 5.44}, "method": "Learned potentials made this structure. NEP89 quenched the two films, and PET-MAD relaxed them, and then, with every mass set to 25 u, melted the middle of the stack at 5000 K, held it at 3200 K for 4.5 ps, cooled it to 1400 K in 9 ps and then to 100 K, and relaxed it. r²SCAN at 500 eV (PAW, Γ point, dipole correction) then relaxed it for up to 12 steps, towards 0.12 eV/Å. Atoms tagged 0 stayed where the potentials put them, and those tagged 2 moved as one body. The undoped stacks' and crystalline oxides' values were calculated beforehand in the DFT code, with the same PAW files. A threshold shift is the vacuum step of a blank, which is the same stack with a layer of HfO₂, less this stack's.", "check_against_measurements": "This method missed its check: for six elements, differences between mean shifts were 0.32 V off, where 0.25 was allowed and predicting no change gives 0.44. That supports a large change's direction, and not its size. The other quantities are unchecked. No measured shift was compared for Ag. No measured shift was compared for Ba.", "limits": "There is no silicon channel, gate metal or fixed charge, and the layer was put at the interface by hand. The potentials have no explicit long-range electrostatics. PET-MAD's energies favour large dipoles more than r²SCAN's do, so it probably exaggerates differences between layers. The slab's free faces can set its gap. The melt's height is fixed by an assumed volume for each oxide, which the added thickness mostly repeats.", "note": "This is one small glass. Its step scatters from glass to glass by 0.6 to 1.2 V, depending on the layer, so only the mean of many is a prediction. A state's shares are as the DFT code divides it among the atoms, and another division would give other shares.", "zero_of_the_shifts": "The blank only adds HfO₂ to HfO₂, which should shift nothing, yet its vacuum step lies 0.26 ± 0.05 V from that of the stack with no layer, for an unknown cause. So the zero of these shifts is unsure by about that much, and those from the blank were mostly more negative than the measured ones.", "threshold_shift_of_all_cells_V": {"mean": -1.365, "standard_error": 0.095, "cells": 126, "mean_from_the_stack_with_no_layer": -1.102}, "r2SCAN": {"vacuum_step_hafnia_less_silica_eV": 0.911, "slab_gap_eV": 2.541, "highest_filled_state_shares": {"O": 0.55, "Si": 0.0, "Hf": 0.03, "Ba": 0.01, "Ag": 0.42}, "lowest_empty_state_shares": {"O": 0.52, "Si": 0.08, "Hf": 0.02, "Ba": 0.1, "Ag": 0.28}, "threshold_shift_V": -2.201, "largest_force_left_eV_per_angstrom": 0.104, "dopants": {"Ag": {"effective_coordination_number": 2.89, "oxygen_bond_angstrom": 2.248, "share_of_its_oxygens_on_Si": 0.4, "share_of_its_oxygens_on_Hf": 0.8}, "Ba": {"effective_coordination_number": 4.6, "oxygen_bond_angstrom": 2.655, "share_of_its_oxygens_on_Si": 0.42, "share_of_its_oxygens_on_Hf": 0.67}}, "Si_O_Si_bridges": 43, "oxygens_on_one_Si": 11, "O_O_bonds": 0}, "structure_from_the_learned_potentials": {"cell_angstrom": [10.5, 10.5, 30.0], "elements": "O Si O Si O O O Si Si Si Si O O O O O O O Si O O O O O O O O Si Si O O O Si Si Si Si O O O O O Si O Si Si O O Si O O O Si Si Si O O Si O O O O O O O O O O Si Si O O Si O O O Hf Hf O O O O Hf Hf O O Hf O O O Hf Hf O Hf O O O O O O Hf Hf Hf O Hf Hf O O O O O O O O O Hf Hf Hf O O O O Hf Hf O O O Hf O O Hf O Hf Hf O Hf O O O O Hf O O O O Ba Ba Ba O O O Ba Ba O Ag Ba O Ag O O", "tags": "000111001000100001110011001000101100001100001110000111111100111110111110122111221122221221111121112222111211111111122221222222111121212122122222111111111111111", "positions_angstrom": [[5.39, 8.342, 6.089], [2.246, 3.444, 6.172], [2.34, 6.485, 8.157], [3.603, 8.856, 11.254], [9.1, 5.182, 10.988], [7.9, 4.762, 17.075], [1.194, 2.421, 5.455], [0.856, 8.887, 6.671], [7.859, 4.291, 10.319], [4.861, 2.137, 6.787], [2.404, 6.354, 6.528], [0.125, 1.775, 7.78], [9.562, 9.519, 10.772], [1.341, 10.381, 6.234], [5.27, 7.155, 8.404], [6.27, 3.005, 6.799], [5.158, 4.375, 8.647], [2.927, 3.786, 9.932], [2.049, 1.026, 11.253], [8.132, 5.979, 14.71], [3.773, 2.955, 5.88], [7.704, 4.504, 8.683], [9.069, 1.101, 12.364], [3.012, 1.38, 16.794], [3.962, 6.274, 6.159], [1.108, 8.76, 8.268], [2.507, 8.05, 10.354], [6.443, 4.4, 7.652], [5.823, 9.786, 6.702], [7.312, 9.922, 6.113], [7.34, 0.291, 10.571], [1.628, 7.661, 5.933], [3.991, 0.306, 17.542], [5.604, 3.597, 12.203], [0.986, 2.712, 8.76], [5.941, 8.342, 9.26], [6.418, 5.698, 6.66], [5.719, 9.681, 8.331], [3.321, 0.012, 11.083], [9.678, 9.211, 13.435], [4.353, 1.982, 8.338], [0.433, 1.247, 6.276], [5.031, 0.62, 6.229], [8.786, 10.09, 6.666], [9.95, 10.205, 12.245], [5.107, 8.532, 10.632], [3.685, 8.528, 12.798], [1.553, 7.498, 9.17], [9.752, 8.802, 6.403], [9.444, 0.815, 5.814], [1.853, 4.984, 5.837], [2.666, 3.901, 11.528], [0.144, 5.125, 10.446], [8.304, 6.158, 16.317], [0.994, 0.193, 12.137], [2.451, 2.371, 12.142], [7.768, 1.57, 11.499], [5.463, 3.839, 13.802], [0.121, 3.906, 9.407], [8.699, 10.322, 8.282], [7.524, 8.316, 9.658], [5.041, 2.744, 10.823], [3.94, 4.624, 12.154], [0.397, 6.604, 9.869], [1.452, 1.604, 9.878], [2.088, 3.343, 7.771], [1.212, 4.713, 11.642], [8.325, 9.773, 9.749], [4.372, 3.198, 9.421], [8.242, 2.735, 10.483], [6.642, 2.134, 12.496], [5.295, 6.881, 6.802], [3.273, 9.698, 18.475], [7.761, 0.565, 24.541], [7.432, 9.315, 22.728], [10.347, 5.705, 20.351], [1.876, 8.111, 18.851], [0.727, 2.254, 18.599], [10.201, 0.57, 24.49], [4.904, 9.322, 22.531], [0.522, 7.679, 20.779], [6.515, 9.172, 16.42], [1.07, 4.065, 23.016], [2.51, 4.064, 24.543], [4.951, 7.57, 24.49], [8.906, 5.816, 24.116], [6.079, 3.729, 20.723], [7.76, 4.065, 24.545], [2.183, 2.315, 22.728], [7.302, 0.454, 18.986], [4.592, 9.366, 20.35], [1.452, 5.807, 14.649], [2.272, 3.018, 17.631], [0.591, 3.803, 16.468], [2.51, 0.564, 24.542], [1.966, 7.727, 16.88], [3.389, 3.054, 19.304], [0.827, 0.557, 20.965], [7.433, 2.317, 22.729], [3.655, 5.815, 24.117], [3.656, 9.314, 24.116], [6.32, 4.067, 23.018], [3.279, 7.898, 20.27], [7.372, 4.281, 19.223], [10.458, 2.332, 20.386], [2.182, 9.315, 22.728], [8.988, 0.94, 20.012], [5.109, 1.051, 18.496], [3.001, 4.793, 16.98], [7.36, 2.431, 18.425], [5.922, 9.101, 18.548], [1.039, 4.11, 20.929], [4.738, 10.121, 16.253], [6.024, 5.757, 18.858], [4.717, 2.017, 20.374], [1.069, 0.566, 23.017], [8.906, 2.316, 24.118], [10.201, 4.071, 24.487], [10.155, 2.322, 22.532], [8.27, 9.086, 19.578], [7.761, 7.565, 24.542], [1.07, 7.566, 23.014], [8.906, 9.315, 24.117], [2.51, 7.564, 24.541], [10.154, 9.325, 22.531], [10.154, 5.824, 22.531], [10.002, 9.594, 20.42], [8.563, 6.211, 19.567], [6.237, 0.51, 20.774], [7.015, 7.452, 19.24], [2.183, 5.814, 22.728], [1.28, 5.806, 16.64], [6.32, 7.566, 23.017], [3.618, 0.509, 20.87], [6.319, 0.565, 23.016], [7.363, 7.385, 16.935], [7.433, 5.815, 22.73], [10.201, 7.57, 24.487], [0.401, 9.381, 18.652], [3.655, 2.314, 24.118], [4.905, 2.321, 22.534], [4.95, 4.069, 24.489], [4.951, 0.567, 24.488], [4.904, 5.824, 22.533], [10.176, 4.22, 14.111], [7.713, 7.583, 12.806], [3.842, 5.433, 20.206], [9.136, 3.907, 20.158], [7.868, 10.428, 16.988], [6.655, 4.659, 11.376], [3.835, 6.191, 14.324], [4.73, 0.317, 13.779], [6.5, 9.032, 14.465], [9.302, 2.696, 17.316], [10.321, 9.219, 16.151], [1.171, 6.068, 18.841], [6.67, 3.819, 15.533], [9.831, 6.614, 16.592], [6.027, 7.782, 20.904]]}, "structure_after_r2SCAN": {"cell_angstrom": [10.5, 10.5, 30.0], "elements": "O Si O Si O O O Si Si Si Si O O O O O O O Si O O O O O O O O Si Si O O O Si Si Si Si O O O O O Si O Si Si O O Si O O O Si Si Si O O Si O O O O O O O O O O Si Si O O Si O O O Hf Hf O O O O Hf Hf O O Hf O O O Hf Hf O Hf O O O O O O Hf Hf Hf O Hf Hf O O O O O O O O O Hf Hf Hf O O O O Hf Hf O O O Hf O O Hf O Hf Hf O Hf O O O O Hf O O O O Ba Ba Ba O O O Ba Ba O Ag Ba O Ag O O", "tags": "000111001000100001110011001000101100001100001110000111111100111110111110122111221122221221111121112222111211111111122221222222111121212122122222111111111111111", "positions_angstrom": [[5.39, 8.342, 6.089], [2.246, 3.444, 6.172], [2.34, 6.485, 8.157], [3.6, 8.855, 11.252], [9.109, 5.164, 10.962], [8.032, 4.599, 16.782], [1.194, 2.421, 5.455], [0.856, 8.887, 6.671], [7.88, 4.247, 10.317], [4.861, 2.137, 6.787], [2.404, 6.354, 6.528], [0.125, 1.775, 7.78], [9.639, 9.516, 10.678], [1.341, 10.381, 6.234], [5.27, 7.155, 8.404], [6.27, 3.005, 6.799], [5.158, 4.375, 8.647], [2.944, 3.776, 9.924], [2.082, 1.039, 11.239], [8.108, 5.766, 14.386], [3.773, 2.955, 5.88], [7.704, 4.504, 8.683], [9.12, 1.043, 12.322], [3.155, 1.209, 16.452], [3.962, 6.274, 6.159], [1.108, 8.76, 8.268], [2.517, 8.045, 10.333], [6.443, 4.4, 7.652], [5.823, 9.786, 6.702], [7.312, 9.922, 6.113], [7.365, 0.249, 10.563], [1.628, 7.661, 5.933], [4.087, 0.117, 17.25], [5.607, 3.532, 12.181], [0.986, 2.712, 8.76], [5.941, 8.342, 9.26], [6.418, 5.698, 6.66], [5.719, 9.681, 8.331], [3.335, 0.013, 11.031], [9.727, 9.087, 13.29], [4.353, 1.982, 8.338], [0.433, 1.247, 6.276], [5.031, 0.62, 6.229], [8.786, 10.09, 6.666], [10.008, 10.154, 12.176], [5.111, 8.523, 10.626], [3.658, 8.544, 12.788], [1.553, 7.498, 9.17], [9.752, 8.802, 6.403], [9.444, 0.815, 5.814], [1.853, 4.984, 5.837], [2.704, 3.933, 11.527], [0.158, 5.135, 10.432], [8.371, 5.972, 15.978], [1.033, 0.205, 12.129], [2.469, 2.394, 12.116], [7.822, 1.53, 11.473], [5.355, 3.624, 13.777], [0.121, 3.906, 9.407], [8.699, 10.322, 8.282], [7.534, 8.3, 9.616], [5.063, 2.683, 10.797], [4.023, 4.631, 12.083], [0.376, 6.61, 9.833], [1.459, 1.602, 9.863], [2.088, 3.343, 7.771], [1.25, 4.741, 11.589], [8.348, 9.747, 9.738], [4.382, 3.19, 9.427], [8.295, 2.695, 10.445], [6.709, 2.117, 12.447], [5.295, 6.881, 6.802], [3.342, 9.535, 18.178], [7.877, 0.396, 24.217], [7.548, 9.146, 22.404], [10.439, 5.522, 20.051], [1.979, 7.923, 18.562], [0.867, 2.08, 18.281], [10.317, 0.4, 24.166], [5.02, 9.152, 22.208], [0.644, 7.513, 20.443], [6.622, 9.013, 16.13], [1.186, 3.895, 22.692], [2.626, 3.894, 24.219], [5.067, 7.4, 24.166], [9.022, 5.646, 23.792], [6.185, 3.565, 20.39], [7.876, 3.895, 24.221], [2.299, 2.145, 22.405], [7.426, 0.296, 18.674], [4.705, 9.186, 20.056], [1.589, 5.601, 14.378], [2.414, 2.838, 17.328], [0.707, 3.597, 16.16], [2.626, 0.394, 24.219], [2.102, 7.512, 16.578], [3.516, 2.882, 18.988], [0.934, 0.382, 20.634], [7.549, 2.147, 22.405], [3.771, 5.645, 23.794], [3.772, 9.144, 23.792], [6.436, 3.897, 22.694], [3.395, 7.714, 19.957], [7.48, 4.12, 18.905], [10.587, 2.164, 20.067], [2.298, 9.146, 22.404], [9.112, 0.777, 19.666], [5.211, 0.878, 18.171], [3.113, 4.628, 16.671], [7.457, 2.278, 18.068], [6.018, 8.92, 18.218], [1.151, 3.94, 20.599], [4.808, 9.881, 15.982], [6.128, 5.595, 18.493], [4.831, 1.844, 20.071], [1.185, 0.396, 22.693], [9.022, 2.146, 23.794], [10.317, 3.901, 24.163], [10.271, 2.153, 22.208], [8.383, 8.921, 19.228], [7.877, 7.395, 24.218], [1.186, 7.396, 22.691], [9.022, 9.145, 23.793], [2.626, 7.394, 24.217], [10.27, 9.155, 22.207], [10.27, 5.654, 22.207], [10.109, 9.428, 20.107], [8.66, 6.036, 19.251], [6.351, 0.345, 20.437], [7.125, 7.284, 18.917], [2.299, 5.644, 22.404], [1.351, 5.612, 16.365], [6.436, 7.396, 22.693], [3.737, 0.335, 20.547], [6.435, 0.395, 22.692], [7.483, 7.227, 16.591], [7.549, 5.645, 22.406], [10.317, 7.401, 24.163], [0.515, 9.197, 18.343], [3.771, 2.145, 23.794], [5.021, 2.151, 22.21], [5.066, 3.9, 24.165], [5.067, 0.397, 24.165], [5.02, 5.654, 22.209], [10.203, 4.059, 13.928], [7.746, 7.472, 12.603], [3.98, 5.262, 19.894], [9.254, 3.73, 19.818], [7.966, 10.278, 16.661], [6.673, 4.598, 11.366], [3.97, 6.137, 14.387], [4.788, 0.349, 13.689], [6.578, 8.949, 14.172], [9.423, 2.469, 16.948], [10.434, 9.061, 15.892], [1.235, 5.881, 18.515], [6.647, 3.526, 15.468], [9.92, 6.406, 16.152], [6.147, 7.601, 20.575]]}, "run_times": ["melt and quench of 2 cells with the learned potential PET-MAD, 64 runs (159 atoms): 2,078 to 5,082 s each on 4 vCPUs (AMD EPYC, Intel Xeon).", "r²SCAN relaxation, 126 runs (159 atoms): 127 to 819 s each on 16 vCPUs (AMD EPYC, Intel Xeon).", "HSE06 single point, 4 runs (159 atoms): 568 to 1,014 s each on 16 vCPUs (AMD EPYC, Intel Xeon)."]}